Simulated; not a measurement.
{"formula": "BiCrO3", "space_group": "R3c", "property": "altermagnetism and spin splitting", "method": {"name": "r²SCAN+U (U = 1 eV on Cr)", "program": "dft", "known_error": "Its classing of a given order agreed with a second analysis for all 137 antiferromagnets in our tests, and r²SCAN overstated the largest splitting by 40% in the one metal that we set against photoemission (Yang et al., arXiv:2405.12575)."}, "notes": ["In the calculated order, spins are opposed in all of the Cr–Cr pairs at 3.91 Å and in none at 5.52 Å. The real crystal's pattern can be another.", "The remaining notes are on the crystal's structure and ground state.", "In our tests on oxides, the gap in r²SCAN with a U missed measured ones by 0.5 eV on average, and was about as often too wide as too narrow.", "With spin–orbit coupling a gap in r²SCAN+U is usually too narrow, so it needn't be nearer the real one than the gap without.", "r²SCAN+U can choose the wrong magnetic order, or give one to a crystal that really has none."], "values": {"is_altermagnet": true, "largest_spin_moment_within_a_sphere_μB": 2.4, "wave_type": "g", "mean_splitting_in_the_top_1_eV_of_filled_states_eV": 0.05, "mean_splitting_in_the_bottom_1_eV_of_empty_states_eV": 0.026, "largest_splitting_in_those_filled_states_eV": 0.258, "is_clearly_below_other_sorts_of_order": true, "best_other_order_less_best_altermagnet_meV_per_magnetic_atom": 3.9}, "measured": ["Measured on BiCrO3 (monoclinic distorted perovskite, C2/c): ordered moment 2.55 μB (powder, for Cr, neutron diffraction)."], "structure": {"cell": {"a": 5.522, "c": 13.591}, "sites": [["Bi", "6a", 0, 0, 0], ["Cr", "6a", 0, 0, 0.222], ["O", "18b", 0.1093, 0.3501, 0.295]], "relaxed_in": "r²SCAN+U (U = 1 eV on Cr)", "starting_structure": "a calculated one from the Alexandria database"}, "ground_state": {"method": "r²SCAN+U", "program": "dft", "energy_above_hull_meV_per_atom": 18, "magnetic_order": "antiferromagnetic"}, "notes_on_the_results": {"notes": ["It is an altermagnet, of g-wave type. No translation or inversion takes one spin's atoms to the other's, but a glide reflection does. So the two spins' bands are split, with a sign that changes across four surfaces through Γ. Of the orders that were searched, the best that isn't an altermagnet lies 3.9 meV per Cr higher. That compares the best order of each sort on the structure and k-points of the search's rougher runs, and so leaves out what each gains by relaxing. An order that alternates from cell to cell is no altermagnet. For each of the 3 distinct ways to double the cell, the one that is most like this order was also run, with no atom moved from this order's own relaxed structure. The lowest of those, which alternates across the (012) planes, lies 6 meV per Cr higher. The energy that is given for the best other order counts the lowest of the doubled cells too.", "The splittings leave out spin–orbit coupling, and are between each band and the same band of the other spin at its k-point. A mean splitting is over a mesh of 1,009 k-points that is skewed to keep off the planes where symmetry allows no splitting. The largest splitting found in the top 1 eV of the filled states is 0.26 eV, between −0.81 and −0.56 eV from the valence top, at a point near k = (0.17, 0.25, 0.67). Bands are paired in order of energy, which understates a splitting where they cross. Here k is in the reciprocal axes of the conventional cell."]}, "run_times": {"this_property": ["r²SCAN+U single point with band energies (10 atoms, 7×7×7 k-mesh, bands at 504 k-points, spin-polarised): 17 s on 16 vCPUs (AMD EPYC).", "r²SCAN+U single point (10 atoms, 6×6×6 k-mesh, spin-polarised): 20 s on 4 vCPUs (Intel Xeon).", "r²SCAN+U single point, 3 runs (20 atoms, 108 k-points, spin-polarised): 8 to 18 s each on 16 vCPUs, summing to 37 s.", "Together these used 16 vCPU-minutes."]}}